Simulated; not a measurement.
{"formula": "RbTlOsCl6", "space_group": "C2", "property": "band gap", "method": {"name": "HSE06, without phonons or spin–orbit coupling", "program": "dft", "known_error": "In our one test on a magnet of a 4d or 5d metal HSE06's gap was about 2 eV wider than the measured one, and in 44 magnetic insulators of 3d metals it missed by 0.7 eV on average."}, "notes": ["Spin–orbit coupling, which is left out, may change this gap.", "Coordinates of k are in the reciprocal axes of the conventional cell.", "The remaining notes are on the crystal's structure and ground state.", "The magnetic orders were compared without spin–orbit coupling, which is strong on Os, and can change which is lowest.", "r²SCAN+rVV10 can choose the wrong magnetic order, or give one to a crystal that really has none."], "caution": "The crystal's structure or ground state is in some doubt; see the notes after the results.", "values": {"band_gap_eV": 1.59, "gap_type": "indirect, but nearly direct", "valence_top_at": "zone-boundary point k = (1, 0, 0)", "conduction_bottom_at": "zone-boundary point k = (0.5, 0.5, 0)", "least_direct_gap_eV": 1.6, "least_direct_gap_at": "zone-boundary point k = (0.5, 0.5, 0)", "band_gap_with_spin_orbit_eV": null}, "structure": {"cell": {"a": 14.49, "b": 11.737, "c": 7.25, "beta": 118.67}, "sites": [["Rb", "2a", 0, 0, 0], ["Rb", "2b", 0, 0.3543, 0.5], ["Tl", "4c", 0.1825, 0.64, 0.1063], ["Os", "4c", 0.237, 0.2732, 0.2993], ["Cl", "4c", 0.1147, 0.4147, 0.2325], ["Cl", "4c", 0.1322, 0.2066, 0.9506], ["Cl", "4c", 0.1448, 0.6273, 0.6333], ["Cl", "4c", 0.1458, 0.1563, 0.4272], ["Cl", "4c", 0.1622, 0.8415, 0.3587], ["Cl", "4c", 0.1755, 0.892, 0.8283]], "relaxed_in": "r²SCAN+rVV10", "starting_structure": "a calculated one from the Alexandria database"}, "ground_state": {"method": "r²SCAN+rVV10", "program": "dft", "energy_above_hull_meV_per_atom": 95, "band_gap_eV": 0.44, "band_gap_with_spin_orbit_eV": 0.43, "magnetic_order": "antiferromagnetic", "kind_of_order_is_decided_in_this_method": false}, "notes_on_the_results": {"notes": ["HSE06 with spin–orbit coupling isn't set up here for magnets. The change that the coupling makes in r²SCAN+rVV10 would leave a gap of 1.57 eV, but what it does to this partly filled shell there needn't hold in HSE06.", "The remaining notes are on the crystal's structure and ground state.", "The crystal's relaxation began in space group P312 with 9 atoms in the primitive cell, and didn't keep that symmetry.", "The magnetic order is undecided, since the orders that were compared may have ended in different structures or states."]}, "run_times": {"this_property": ["HSE06 single point with band energies (18 atoms, 18 k-points, bands at 7 k-points, spin-polarised): 3.7 min on 16 vCPUs (Intel Xeon).", "PBEsol+U single point (18 atoms, 6 k-points, spin-polarised): 61 s on 4 vCPUs (Intel Xeon).", "PBEsol+U single point (18 atoms, 6 k-points, spin-polarised): 11 s on 16 vCPUs (Intel Xeon).", "PBEsol+U search for the lowest filling of the orbitals (18 atoms, 6 k-points, spin-polarised, light settings): 3.0 min on 4 vCPUs (Intel Xeon).", "HSE06 single point with band energies (18 atoms, 18 k-points, bands at 9 k-points, spin-polarised): 17 min on 32 vCPUs (Intel Xeon).", "Together these used 10 vCPU-hours."]}}